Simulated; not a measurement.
{"formula": "Th2Ni3ZnSi4", "space_group": "P-4m2", "property": "relaxed structure and formation energy", "method": {"name": "r²SCAN", "program": "our DFT code", "known_error": "On alloys and other crystals with few anions or none in our tests, it missed measured formation enthalpies by 0.05 eV per atom and volumes by 1.5% on average. Its competing phases and elements may have used any of our builds. Put on one zero, their energies agreed within 0.13 meV per atom in nine of ten, but about one magnetic run in fifty ended in another state."}, "notes": ["A learned potential took the relaxation's first steps, and DFT finished it. No distortion of lower symmetry was looked for, except any that an order of spins or orbitals brings, so the crystal may be unstable against one.", "The values with spin–orbit coupling rest on a further run, with no atom moved. All the others leave it out. In our tests on ThN and ThTe, the coupling raised the formation energy by 0.01 eV per atom in our DFT code, but by 0.06 and 0.03 in VASP.", "The hull is built from a list of measured and predicted phases of these elements, in the same method. Most of those were relaxed by a learned potential and then loosely by DFT, which in a few left the potential's cell as it was.", "In our tests the cohesive energies of 22 transition metals missed by 0.4 eV per atom on average, and a compound carries its elements' errors in proportion.", "In our tests the cohesive energies of Th to Cm missed by up to 1 eV per atom.", "The states at the Fermi level are averaged over about 0.1 eV.", "A label such as Ni1 counts that element's sites, in the structure's order.", "The formation energy is relative to fcc Th, ferromagnetic fcc Ni, hcp Zn and diamond Si.", "Our list of phases has no other structure of this formula, so none was compared.", "Thorium has no stable isotope, so this crystal is radioactive."], "structure": {"cell": {"a": 4.08, "c": 9.642}, "sites": [["Th", "2g", 0, 0.5, 0.2553], ["Ni", "1a", 0, 0, 0], ["Ni", "2g", 0, 0.5, 0.6174], ["Zn", "1b", 0.5, 0.5, 0], ["Si", "1c", 0.5, 0.5, 0.5], ["Si", "1d", 0, 0, 0.5], ["Si", "2g", 0, 0.5, 0.8625]], "relaxed_in": "r²SCAN", "before_relaxation": {"source": "a calculated one from the Alexandria database", "space_group": "P-4m2", "cell": {"a": 4.099, "c": 9.696}, "sites": [["Th", "2g", 0, 0.5, 0.2561], ["Ni", "1a", 0, 0, 0], ["Ni", "2g", 0, 0.5, 0.6178], ["Zn", "1b", 0.5, 0.5, 0], ["Si", "1c", 0.5, 0.5, 0.5], ["Si", "1d", 0, 0, 0.5], ["Si", "2g", 0, 0.5, 0.861]]}}, "values": {"formation_energy_eV_per_atom": -0.791, "energy_above_hull_meV_per_atom": 0, "cohesive_energy_eV_per_atom": 5.39, "band_gap_eV": 0.0, "states_at_fermi_level_per_eV_per_atom": 0.29, "unenhanced_sommerfeld_coefficient_mJ_per_K2_per_mol_of_atoms": 0.68, "density_g_per_cm3": 8.46, "volume_Å3_per_atom": 16.05, "magnetic_order": "none", "formation_energy_with_spin_orbit_eV_per_atom": -0.792, "band_gap_with_spin_orbit_eV": 0.0, "states_at_fermi_level_with_spin_orbit_per_eV_per_atom": 0.29, "dimensions_of_bonding": 3, "is_polar": false, "nearest_neighbours_Å": {"Ni–Si": 2.33, "Zn–Si": 2.43, "Th–Si": 3.1}, "neighbours": {"Th": "8 Si (4 at 3.10 and 4 at 3.12 Å), 6 Ni (4 at 3.14 and 2 at 3.20 Å) and 2 Zn at 3.20 Å", "Ni1": "4 Si at 2.43 Å, 4 Zn at 2.88 Å and 4 Th at 3.20 Å", "Ni2": "5 Si (4 at 2.33 and 1 at 2.36 Å) and 4 Th at 3.14 Å", "Zn": "4 Si at 2.43 Å, 4 Ni at 2.88 Å and 4 Th at 3.20 Å", "Si1 and Si2": "4 Ni at 2.33 Å, 4 Si at 2.88 Å and 4 Th at 3.12 Å", "Si3": "3 Ni (1 at 2.36 and 2 at 2.43 Å), 2 Zn at 2.43 Å and 4 Th at 3.10 Å"}, "shortest_distances_of_other_pairs_Å": {"Ni–Ni": 3.67}, "lowest_mixture_of_other_formulas": [{"formula": "ThNiSi2", "space_group": "Cmcm", "share_of_atoms": 0.473, "formation_energy_eV_per_atom": -0.863, "structure_is_from": "the Materials Project"}, {"formula": "ThNi2Si2", "space_group": "P4/nmm", "share_of_atoms": 0.409, "formation_energy_eV_per_atom": -0.87, "structure_is_by_analogy": true}, {"formula": "Ni2Zn11", "space_group": "I-43m", "share_of_atoms": 0.118, "formation_energy_eV_per_atom": -0.168, "structure_is_from": "the Materials Project"}], "energy_above_that_mixture_meV_per_atom": -7}, "notes_on_the_results": {"notes": ["The ThNi₂Si₂ in the mixture lies 14 meV per atom below a measured form, which is in space group I4/mmm (COD 2310521).", "The relaxed crystal is itself among the listed phases, one from Alexandria.", "No lower state came from starting with parallel spins.", "Its electrons could fill whole bands, but these overlap the next by at least 1.72 eV."]}, "run_times": {"relaxation_and_ground_state": ["The learned potential PET-OMat, first guess at the structure, which DFT may not use (10 atoms): 9 s on 4 vCPUs (AMD EPYC).", "Our DFT code, r²SCAN single point, 5 runs (10 atoms): from 19 s (64 k-points, spin-polarised) to 42 s (576 k-points) on 4 vCPUs (Intel Xeon), summing to 2.3 min.", "Our DFT code, r²SCAN relaxation (10 atoms, 256 k-points, 4 steps): 12 s on 16 vCPUs (Intel Xeon).", "Our DFT code, r²SCAN single point with band energies (10 atoms, 294 k-points, bands at 148 k-points): 21 s on 16 vCPUs (Intel Xeon).", "Our DFT code, r²SCAN single point with density of states (10 atoms, 147 k-points, 1,176-point k-mesh for the density of states): 30 s on 4 vCPUs (Intel Xeon).", "Our DFT code, r²SCAN+SOC single point with density of states (10 atoms, 147 k-points, 1,176-point k-mesh for the density of states): 39 s on 16 vCPUs (Intel Xeon).", "Together these used 31 vCPU-minutes."]}}